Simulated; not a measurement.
{"formula": "Ba5TeS4", "space_group": "C2/m", "property": "electronic permittivity and Born charges", "method": {"name": "HSE06 perturbation theory, with the ions held, on the structure from r²SCAN+rVV10", "program": "dft", "known_error": "In our tests of HSE06 on 19 crystals without moments, the electronic permittivity was typically 2% from the measured one, and at worst 35% too low."}, "notes": ["The indices and the reflectance, at normal incidence, hold well below the gap and above the vibrations, and the polarisability is by Clausius and Mossotti's relation. A single permittivity is a mean over directions, and the single index and the reflectance follow from the mean electronic permittivity. The principal indices are listed lowest first, and the birefringence is their spread.", "Tensors have x along a and y in the plane of a and b, and a Born tensor is that of the atom at its site's listed position, with a row for each direction of the field. An element's sites are numbered in the structure's order.", "The structure's stability wasn't tested in HSE06.", "The values leave out spin–orbit coupling.", "The remaining notes are on the crystal's structure and ground state.", "The gap in r²SCAN+rVV10 is typically 20 to 30% too narrow, by our tests.", "With spin–orbit coupling a gap in r²SCAN+rVV10 is usually too narrow, so it needn't be nearer the real one than the gap without."], "structure": {"cell": {"a": 15.266, "b": 4.602, "c": 11.308, "beta": 119.46}, "sites": [["Ba", "2a", 0, 0, 0], ["Ba", "4i", 0.2048, 0, 0.8124], ["Ba", "4i", 0.3913, 0, 0.6101], ["Te", "2c", 0, 0, 0.5], ["S", "4i", 0.2019, 0, 0.2937], ["S", "4i", 0.4029, 0, 0.0996]], "relaxed_in": "r²SCAN+rVV10", "starting_structure": "a calculated one from the Alexandria database"}, "values": {"electronic_permittivity": 4.55, "refractive_index": 2.13, "principal_refractive_indices": [2.128, 2.131, 2.136], "birefringence": 0.008, "reflectance_below_the_gap": 0.131, "electronic_polarisability_Å3_per_formula_unit": 44.7, "electronic_permittivity_tensor": [[4.54, 0, 0], [0, 4.56, 0], [0, 0, 4.53]], "born_charges_e": [{"site": "Ba1", "mean": 2.59, "tensor": [[2.56, 0, -0.06], [0, 2.58, 0], [0.01, 0, 2.62]]}, {"site": "Ba2", "mean": 2.56, "tensor": [[2.53, 0, 0.07], [0, 2.52, 0], [0.07, 0, 2.63]]}, {"site": "Ba3", "mean": 2.53, "tensor": [[2.59, 0, -0.06], [0, 2.57, 0], [-0.08, 0, 2.44]]}, {"site": "Te", "mean": -2.31, "tensor": [[-2.36, 0, 0.02], [0, -2.29, 0], [0.05, 0, -2.28]]}, {"site": "S1", "mean": -2.62, "tensor": [[-2.65, 0, 0.04], [0, -2.67, 0], [0.05, 0, -2.55]]}, {"site": "S2", "mean": -2.61, "tensor": [[-2.57, 0, -0.03], [0, -2.57, 0], [-0.06, 0, -2.68]]}]}, "ground_state": {"method": "r²SCAN+rVV10", "program": "dft", "energy_above_hull_meV_per_atom": 28, "magnetic_order": "none"}, "run_times": {"this_property": ["HSE06 single point (10 atoms, 24 k-points): 21 s on 16 vCPUs (Intel Xeon).", "HSE06 DFPT permittivity and Born charges with their ground state (10 atoms, 24 k-points, further k-points of its own for the field's response): 4.3 min on 32 vCPUs (Intel Xeon).", "Together these used 2.4 vCPU-hours."]}}